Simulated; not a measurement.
{"formula": "Mo2IrB2", "space_group": "Pnnm", "property": "surface energy and work function", "of": {"face": "(2 2 1)", "termination": "B, with Mo2B at 0.20 Å beneath it as cut"}, "method": {"name": "r²SCAN on a slab", "program": "dft", "known_error": "In our r²SCAN tests, work functions were 0.2 eV too low on average and up to 0.7 (37 faces of 16 crystals), and five elements' mean surface energies within 21% of measurement; compounds' are untested."}, "notes": ["The surface stress is rough: in our test on one face of a metal, it went from 0.8 to 1.9 N/m with the mesh and the thickness.", "The cut breaks 23.1 Mo–B (2.32 to 2.61 Å), 18.3 Mo–Mo (2.80 to 3.24 Å), 15.4 Mo–Ir (2.75 to 2.84 Å), 5.8 Ir–B (2.15 to 2.39 Å), 1.0 B–B (1.88 Å) and 1.0 Ir–Ir (2.74 Å) bonds per nm², for the two new faces together.", "The slab is bare and stoichiometric. A learned potential (PET-OMat) chose its cut and starting positions, from which r²SCAN relaxed it. A reconstruction may have been missed, and no other thickness was tried.", "The values leave out spin–orbit coupling."], "structure": {"cell": {"a": 7.352, "b": 9.397, "c": 3.239}, "sites": [["Mo", "4g", 0.0717, 0.1381, 0], ["Mo", "4g", 0.3108, 0.8686, 0], ["Ir", "4g", 0.1214, 0.6107, 0], ["B", "4g", 0.376, 0.2619, 0], ["B", "4g", 0.3829, 0.4598, 0]], "relaxed_in": "r²SCAN", "starting_structure": "a measured one from the Crystallography Open Database", "slab": {"atoms": 100, "thickness_A": 10.8, "surface_cell": {"a": 9.8, "b": 11.41, "gamma": 68.0}}}, "values": {"surface_energy_J_per_m2": 2.49, "work_function_eV": 4.94, "tensile_surface_stress_averaged_over_directions_N_per_m": 4.6, "outer_atoms_move_out_from_slab_middle_A": {"B": -0.08}}, "ground_state": {"method": "r²SCAN", "program": "dft", "energy_above_hull_meV_per_atom": 43, "magnetic_order": "none"}, "run_times": {"this_property": ["The learned potential PET-OMat, first guess at the structure, which DFT may not use (20 atoms): 13 s on 4 vCPUs (AMD EPYC).", "The learned potential PET-OMat, screening and relaxations of candidate slabs, 3 runs (at most 112 atoms): from 55 s (1 face) to 5.6 min (13 faces) on 16 vCPUs, summing to 7.9 min.", "r²SCAN relaxation in a fixed cell, 3 runs (cell with vacuum, 6 steps): from 43 s (40 atoms, 60 k-points) to 2.9 min (100 atoms, 16 k-points) on 16 vCPUs, summing to 4.9 min.", "r²SCAN single point, 5 runs: from 21 s (20 atoms, 952 k-points) to 2.4 min (100 atoms, 30 k-points, cell with vacuum) on 16 vCPUs, summing to 4.8 min.", "r²SCAN single point (20 atoms, 930 k-points): 4 s on one H100 GPU.", "Together these used 4.7 vCPU-hours and 4 s of an H100.", "These runs were for 3 cuts of its faces together."]}}